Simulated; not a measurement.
{"formula": "NaFeCl14", "space_group": "P1", "property": "band gap", "method": {"name": "HSE06, without phonons or spin–orbit coupling", "program": "dft", "known_error": "In our tests on 44 magnetic insulators of 3d metals, HSE06 missed the measured gap, mostly an edge of absorption, by 0.7 eV on average, and was usually too wide."}, "notes": ["Whether the gap is direct is judged in the zone of the magnetic cell, which is twice as large as the crystal's primitive cell and folds its bands.", "The remaining notes are on the crystal's structure and ground state.", "r²SCAN+rVV10 can choose the wrong magnetic order, or give one to a crystal that really has none."], "caution": "The crystal's structure or ground state is in some doubt; see the notes after the results.", "values": {"band_gap_eV": 1.61, "gap_type": "indirect, but nearly direct", "least_direct_gap_eV": 1.62}, "structure": {"cell": {"a": 5.986, "b": 8.196, "c": 9.058, "alpha": 107.84, "beta": 98.67, "gamma": 96.68}, "sites": [["Na", "1a", 0, 0, 0], ["Fe", "1a", 0.6388, 0.6753, 0.6858], ["Cl", "1a", -0.217, 0.3416, 0.5302], ["Cl", "1a", 0.3271, 0.7813, 0.0871], ["Cl", "1a", 0.3898, 0.195, 0.9743], ["Cl", "1a", -0.0303, 0.8096, 0.6643], ["Cl", "1a", 0.0333, 0.3871, 0.1067], ["Cl", "1a", 0.2011, 0.1692, 0.3337], ["Cl", "1a", 0.6267, 0.9161, 1.227], ["Cl", "1a", 0.6908, 0.1903, 0.6561], ["Cl", "1a", 0.3402, 0.5172, 0.7031], ["Cl", "1a", 0.5393, -0.0546, 0.8165], ["Cl", "1a", 0.8236, 0.6439, 0.9051], ["Cl", "1a", 0.4916, 0.6538, 0.4448], ["Cl", "1a", 0.8384, 0.5106, 0.2554], ["Cl", "1a", 1.1091, 0.0076, 0.4513]], "relaxed_in": "r²SCAN+rVV10", "starting_structure": "a calculated one from the Alexandria database"}, "ground_state": {"method": "r²SCAN+rVV10", "program": "dft", "energy_above_hull_meV_per_atom": 104, "band_gap_eV": 0.99, "magnetic_order": "antiferromagnetic"}, "notes_on_the_results": {"notes": ["The remaining notes are on the crystal's structure and ground state.", "The crystal's relaxation moved far from the starting structure."]}, "run_times": {"this_property": ["HSE06 single point with band energies (32 atoms, 12 k-points, bands at 7 k-points, spin-polarised): 2.4 min on 32 vCPUs (Intel Xeon)."]}}